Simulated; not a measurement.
{"formula": "Zr3O3N2", "space_group": "Cmcm", "property": "point defect", "of": {"defect": "O vacancy", "site": ["O", "8f", 0, 0.0436, 0.1156]}, "method": {"name": "DD-RSH-CAM supercell at one k-point, with the atoms held where r²SCAN left them after a search in PBEsol, and corrected for its size", "program": "VASP 6.6.1, with our DFT code for the band gap and the permittivities, and pydefect 0.10.1 for the correction", "known_error": "Seven anion vacancies' levels were 0.2 eV from measured ones on average."}, "notes": ["VASP then ran DD-RSH-CAM on three of the defect's structures and on the perfect cell, with the atoms held. Those are the states that were stable in r²SCAN or might become so, and the hybrid hasn't tested any other charge. The valence-band top is the perfect cell's highest level, moved by r²SCAN's step from its k-point to the true top, and the gap of 4.8 eV is DD-RSH-CAM's by our DFT code. DD-RSH-CAM's share of exact exchange falls from 100% at short range to 19% at long range, which is the inverse of the crystal's electronic permittivity, and is half way between at 0.4 Å. Where a band edge is made of d levels whose shell isn't full, DD-RSH-CAM's gap can be far too wide: by 1 to 3 eV in the monoxides from MnO to NiO (Liu et al., 2020, J. Phys.: Condens. Matter 32, 015502). In our tests it is 0.7 eV too wide in TiO₂, whose shell is empty, and in LiCoO₂, whose cobalt has no moment, it is 6.5 eV where HSE06 gives 4.2.", "The remaining notes are on the crystal's structure and ground state.", "The gap in r²SCAN is typically 20 to 30% too narrow, by our tests."], "caution": "Some of these results are doubtful; see the notes after them.", "values": {"host_band_gap_eV": 4.81, "stable_charges": [2, 1, 0], "further_charges_may_be_stable": true, "transition_levels": [{"charges": "+2/+1", "above_valence_band_eV": 2.79, "below_conduction_band_eV": 2.02}, {"charges": "+1/0", "above_valence_band_eV": 3.38, "below_conduction_band_eV": 1.44}]}, "structure": {"cell": {"a": 4.048, "b": 10.643, "c": 10.646}, "sites": [["Zr", "4c", 0, 0.1909, 0.25], ["Zr", "8f", 0, 0.1434, 0.5577], ["O", "4c", 0, 0.753, 0.25], ["O", "8f", 0, 0.0436, 0.1156], ["N", "8f", 0, 0.2987, 0.0789]], "relaxed_in": "r²SCAN", "starting_structure": "a calculated one from the Materials Project"}, "ground_state": {"method": "r²SCAN", "program": "our DFT code", "energy_above_hull_meV_per_atom": 7, "magnetic_order": "none"}, "notes_on_the_results": {"notes": ["Charges from +2 to 0 were calculated, in a supercell of 80 atoms whose images lie 10.6 Å apart. There, at one mean-value k-point, away from Γ, VASP relaxed seven defect structures with PBEsol, and then, with r²SCAN, the best at each charge that the defect held. A relaxation stops, often at its first step in the second functional, once it is predicted to gain under 4 meV more in the first or 8 meV in the second, and that gain is counted. One that runs out of steps may have up to 50 meV left. The size correction (after Kumagai and Oba) uses a static permittivity of 13 to 25 by axis. Of two sites it is on the one that is lowest at a charge of +2, by 0.57 eV in PBEsol. Its other charges were started only there, and on another site its levels may differ.", "As the Fermi level rises through the gap, the defect's charge goes from +2 to +1, then 0. (+2/+1) lies 2.79 eV above the valence-band top and 2.02 eV below the conduction-band bottom. (+1/0) lies 3.38 eV above the valence-band top and 1.44 eV below the conduction-band bottom. No negative state was found to be stable in the gap.", "Counting from the valence-band top, the study from r²SCAN's energies, in HSE06's gap of 4.1 eV, has (+2/+1) at 2.25 eV; (+1/0) at 2.91 eV. That puts (+2/+1) 1.83 eV and (+1/0) 1.17 eV below HSE06's conduction-band bottom.", "At a charge of +2, its 3 nearest Zr (at first 2.08 to 2.13 Å away) move about 0.25 Å outwards. At a charge of +1, with one unpaired electron and 70% of the atoms' spin on three Zr, its 3 nearest Zr (at first 2.08 to 2.13 Å away) move about 0.1 Å outwards. At a charge of 0, its 3 nearest Zr (at first 2.08 to 2.13 Å away) move by under 0.05 Å on average.", "At a charge of +1, DD-RSH-CAM leaves a force of 0.8 eV/Å, net of any in the perfect cell, on an atom, so that state might gain up to some tenths of an eV by relaxing.", "No run was made at a negative charge, since the search stops where PBEsol shows no level of the defect's own for more electrons, so such a state isn't ruled out.", "Another form of this crystal is 4 meV per atom lower, so this one may be unstable to a distortion that this supercell can't hold."]}, "run_times": {"this_property": ["Our DFT code, r²SCAN DFPT permittivity and Born charges with their ground state (16 atoms, 48 k-points, further k-points of its own for the field's response): 24 s on 16 vCPUs (AMD EPYC).", "Our DFT code, RPA@r²SCAN dielectric matrix at one q-point with its ground state (16 atoms, 3 k-points, 957 empty bands, 150 eV screening cutoff): 25 s on 16 vCPUs (Intel Xeon).", "Our DFT code, DD-RSH-CAM single point (16 atoms, 24 k-points): 26 s on 16 vCPUs (AMD EPYC).", "Our DFT code, DD-RSH-CAM's screened stand-in single point with band energies (16 atoms, 24 k-points, bands at 2 k-points): 53 s on 16 vCPUs (Intel Xeon).", "Our DFT code, r²SCAN single point (16 atoms, 48 k-points): 5 s on 4 vCPUs (AMD EPYC 9R45).", "Our DFT code, HSE06 single point with band energies (16 atoms, 24 k-points, bands at 2 k-points): 43 s on 16 vCPUs (Intel Xeon).", "Our DFT code, r²SCAN single point with band energies (16 atoms, 96 k-points, bands at 4 k-points): 10 s on 4 vCPUs (AMD EPYC 9R45).", "Our DFT code, r²SCAN DFPT Γ-point phonons, permittivity and Born charges with their ground state (16 atoms, 48 k-points, further k-points of its own for the field's response): 45 s on 16 vCPUs (AMD EPYC).", "pydefect, finite-size charge corrections, 9 runs: 2 to 4 s each on 4 vCPUs (Intel Xeon), summing to 24 s.", "Its runs, timed or not, include those on the perfect crystal, and the semilocal search for the defect's structures."]}}